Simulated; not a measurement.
{"formula": "Cu4O(PO4)2", "space_group": "P-1", "property": "a calculation that gave no result", "of": {"calculation": "magnetocrystalline anisotropy", "settings": {"functional": "r2SCAN", "self-consistent": false}}, "method": {"name": "magnetocrystalline anisotropy, for the crystal as relaxed in r²SCAN+U (U = 3 eV on Cu)", "program": "dft"}, "notes": ["The remaining notes are on the crystal's structure and ground state.", "In our tests on ten oxides and oxychlorides of divalent Cu, the gap in r²SCAN with a U missed measured ones by 0.4 eV on average, and was from 1.0 too narrow to 0.4 too wide.", "r²SCAN+U can choose the wrong magnetic order, or give one to a crystal that really has none."], "structure": {"cell": {"a": 6.261, "b": 7.561, "c": 8.04, "alpha": 99.51, "beta": 112.22, "gamma": 98.36}, "sites": [["Cu", "2i", 0.0862, 0.3798, 0.2387], ["Cu", "2i", 0.151, 0.882, 0.5873], ["Cu", "2i", 0.347, 0.828, 0.0646], ["Cu", "2i", 0.3936, 0.6109, 0.7625], ["P", "2i", 0.1253, 0.2395, 0.8474], ["P", "2i", 0.4983, 0.2839, 0.5779], ["O", "2i", 0.0121, 0.0855, 0.6658], ["O", "2i", 0.0227, 0.774, 0.0382], ["O", "2i", 0.1463, 0.43, 0.8046], ["O", "2i", 0.2054, 0.7772, 0.798], ["O", "2i", 0.2466, 0.2941, 0.4632], ["O", "2i", 0.3502, 0.7194, 0.5356], ["O", "2i", 0.3697, 0.2108, 0.9705], ["O", "2i", 0.3819, 0.5325, 0.2621], ["O", "2i", 0.4966, 0.8775, 0.3294]], "relaxed_in": "r²SCAN+U (U = 3 eV on Cu)", "starting_structure": "a measured one from the Crystallography Open Database"}, "ground_state": {"method": "r²SCAN+U", "program": "dft", "energy_above_hull_meV_per_atom": 6, "magnetic_order": "antiferromagnetic"}, "notes_on_the_results": {"notes": ["The anisotropy is not settled, since second variation couldn't be solved, and self-consistent runs alone aren't made for an order of so low a symmetry. The finest k-mesh has 18 points, with a smearing of 0.05 eV."]}, "run_times": {"this_calculation": ["r²SCAN single point with force-theorem magnetic anisotropy, stopped by an error (60 atoms, 18 k-points, spin-polarised): 4.8 min on 16 vCPUs (AMD EPYC).", "r²SCAN single point (60 atoms, 18 k-points, spin-polarised): 97 s on 16 vCPUs (AMD EPYC).", "pymatgen, Ewald sums of magnetic dipoles: 1 s on 4 vCPUs (Intel Xeon).", "Together these used 1.7 vCPU-hours."]}}